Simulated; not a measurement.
{"formula": "Sb0.25Bi0.75", "space_group": "R-3m", "property": "random alloy", "of": {"alloy": "Sb1-xBix", "x": 0.75}, "method": {"name": "r²SCAN+rVV10 on a special quasirandom cell of 60 atoms, at 0 K and without the entropy of mixing", "program": "The DFT code, and icet 4.0 for the arrangement", "known_error": "In our tests on eight alloys of two metals, the mixing energy missed the measured or fitted one by 17 meV per atom on average, and by 48 in Cu–Au."}, "notes": ["Those differ slightly, which adds to the error of any difference between the runs, and can by itself fail a check.", "Neither end member was found to have moments, and the cell was calculated without spin.", "The distances are means over each shared site's 3 nearest atoms.", "The formation energy is relative to rhombohedral Bi and rhombohedral Sb."], "structure": {"cell": {"a": 4.475, "c": 11.919}, "sites": [[{"Sb": 0.25, "Bi": 0.75}, "6c", 0, 0, 0.233]], "relaxed_in": "r²SCAN+rVV10", "starting_structure": "one between the relaxed Sb and Bi, both begun in the structure of Sb, which is a measured one from the Crystallography Open Database"}, "values": {"mixing_energy_meV_per_atom": 2.8, "interaction_parameter_eV_per_shared_site": 0.015, "formation_energy_eV_per_atom": 0.003, "density_g_per_cm3": 9.02, "volume_Å3_per_atom": 34.46, "volume_above_vegards_law_percent": 0.6, "mean_nearest_neighbour_distances_Å": {"Sb–Sb": 2.91, "Sb–Bi": 2.99, "Bi–Bi": 3.07}}, "ground_state": {"method": "r²SCAN+rVV10", "program": "dft", "energy_above_hull_meV_per_atom": 10}, "notes_on_the_results": {"notes": ["Among measured and predicted phases the hull is of BiSb (R3m) and Bi in its lowest form, and lies 7 meV per atom below the end members in this structure, from which the mixing energy is taken.", "The mixing energy takes the end members on the cell's own k-points, and would be 3.5 meV per atom with them on their usual meshes. In our tests on small cells of metals, the k-points left errors of up to 4 meV per atom in the mixing energy.", "The structure is the supercell's average, in Sb's symmetry, and the atoms lie up to 0.10 Å from its sites. A learned potential took the relaxation's first steps, and DFT finished it.", "Another structure of this formula, one from the Materials Project in space group R3m, lies 1 meV per atom below the crystal, which counts as a tie, and has nearly the same volume."]}, "run_times": {"this_property": ["r²SCAN+rVV10 single point, 4 runs (2 atoms): from 3 s (162 k-points, spin-polarised) to 18 s (1,440 k-points) on 4 vCPUs (AMD EPYC), summing to 43 s.", "r²SCAN+rVV10 single point (60 atoms, 48 k-points): 3.0 min on 16 vCPUs (AMD EPYC).", "r²SCAN+rVV10 relaxation, 3 runs (2 atoms): from 5 s (320 k-points, 9 steps) to 10 s (11×11×11 k-mesh, 8 steps) on 4 vCPUs (AMD EPYC), summing to 25 s.", "r²SCAN+rVV10 relaxation, 3 runs: from 9 s (2 atoms, 15×15×15 k-mesh, 5 steps) to 4.0 min (60 atoms, 3×3×3 k-mesh, 7 steps) on 16 vCPUs (AMD EPYC), summing to 4.4 min.", "r²SCAN+rVV10 single point with band energies, 6 runs (2 atoms, 9×9×9 k-mesh): from 4 s (bands at 62 k-points) to 7 s (bands at 360 k-points) on 4 vCPUs (AMD EPYC), summing to 32 s.", "r²SCAN+rVV10 single point with band energies, 2 runs (2 atoms, 9×9×9 k-mesh): 4 s (bands at 1,315 k-points) and 5 s (bands at 1,077 k-points) on 16 vCPUs (AMD EPYC).", "r²SCAN+rVV10 single point with density of states (2 atoms, 13×13×13 k-mesh): 9 s on 4 vCPUs (AMD EPYC).", "r²SCAN+rVV10+SOC single point with density of states (2 atoms, 13×13×13 k-mesh): 6 s on 16 vCPUs (AMD EPYC).", "r²SCAN+rVV10+SOC single point with band energies (2 atoms, 13×13×13 k-mesh, bands at 10 k-points): 7 s on 16 vCPUs (AMD EPYC).", "The learned potential PET-MAD, first guess at the structure, which DFT may not use (2 atoms): 9 s on 4 vCPUs (AMD EPYC).", "The learned potential PET-MAD, relaxations of the shaken end members, with the choice of their supercell, 2 runs: 20 s (60 atoms) and 32 s (70 atoms) on 4 vCPUs (AMD EPYC).", "HSE06 single point with band energies (2 atoms, 7×7×7 k-mesh, bands at 7 k-points): 10 s on 16 vCPUs (AMD EPYC).", "HSE06 single point with band energies (2 atoms, 6×6×6 k-mesh, bands at 7 k-points): 25 s on 16 vCPUs (AMD EPYC).", "icet and the learned potential PET-MAD, search for a special quasirandom structure, and its relaxation to start DFT from (60 atoms): 28 s on 4 vCPUs (AMD EPYC).", "Together these used 2.4 vCPU-hours.", "Of these, the runs added for a random alloy's supercell (methods run: r²SCAN+rVV10, a learned potential, HSE06) used 2.4 vCPU-hours.", "A calculation may also rest on runs that weren't added for it.", "Its runs, timed or not, include those on its pure end members."]}}